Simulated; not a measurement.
{"formula": "CoRh2Ir2", "space_group": "Immm", "property": "plasma frequency and Fermi velocity", "method": {"name": "r²SCAN", "program": "The DFT code and BoltzTraP2 26.3.1", "known_error": "In our tests on 28 metals, its plasma frequencies missed the measured ones by 13% in the median and were mostly too high, most of all in the magnets Fe and FeSn, at 1.7 and 2.6 times the measured."}, "notes": ["BoltzTraP2 interpolated the bands from 12712 irreducible k-points. The sums over the Fermi surface are at 300 K, without spin–orbit coupling. The plasma frequency is Drude's, unscreened. All electrons are taken to have one mean free path λ, which isn't calculated. Correlations that make electrons heavier are left out.", "These are the figures of the magnetic order that is given, and can change much with that order.", "The remaining notes are on the crystal's structure and ground state.", "r²SCAN puts the magnetic metals Cr, Fe and Co too low in energy beside many of their compounds, so one that has been made can seem unstable, most of all where that element is among its competing phases.", "r²SCAN can give a metal moments that are too large, or that the real one lacks, and can choose the wrong order."], "values": {"plasma_frequency_eV": 5.5, "rms_fermi_velocity_1e5_m_per_s": 3.78, "resistivity_times_mean_free_path_1e-16_ohm_m2": 6.72, "lowest_plasma_frequency_eV": 4.19, "highest_plasma_frequency_eV": 6.98, "resistivity_times_mean_free_path_along_best_axis_1e-16_ohm_m2": 4.55, "resistivity_times_mean_free_path_along_worst_axis_1e-16_ohm_m2": 10.3}, "structure": {"cell": {"a": 2.68, "b": 3.749, "c": 13.348}, "sites": [["Co", "2a", 0, 0, 0], ["Rh", "4i", 0, 0, 0.1976], ["Ir", "4i", 0, 0, 0.4036]], "relaxed_in": "r²SCAN", "starting_structure": "a calculated one from the Alexandria database"}, "ground_state": {"method": "r²SCAN", "program": "dft", "energy_above_hull_meV_per_atom": 43, "magnetic_order": "antiferromagnetic"}, "notes_on_the_results": {"notes": ["The plasma frequency is 6.98 eV along a, 4.94 along b and 4.19 along c, with a root mean square of 5.50. On their own k-mesh, these sums have 1.09 states per eV and atom at the Fermi level.", "The resistivity times λ is 4.55 × 10⁻¹⁶ Ω m² along a, 7.75 along b and 10.3 along c, with a harmonic mean of 6.72."]}, "run_times": {"this_property": ["r²SCAN single point with band energies, 55 runs (10 atoms, 640 k-points, spin-polarised): from 19 s (bands at 337 k-points) to 47 s (bands at 320 k-points) on 16 vCPUs (AMD EPYC), summing to 29 min.", "BoltzTraP2, band interpolation and Boltzmann transport, 4 runs (10 atoms, 34 bands): from 8 s (120 irreducible k-points) to 24 s (1,752 irreducible k-points) on 4 vCPUs (Intel Xeon), summing to 51 s.", "BoltzTraP2, band interpolation and Boltzmann transport, 2 runs (10 atoms, 34 bands): 79 s (4,740 irreducible k-points) and 11 min (12,712 irreducible k-points) on 32 vCPUs (Intel Xeon).", "Together these used 14 vCPU-hours."]}}